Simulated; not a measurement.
{"formula": "LaSbO4", "space_group": "P2_1/c", "property": "point defect", "of": {"defect": "La on Sb's site"}, "method": {"name": "r²SCAN supercell at one k-point, searched from several starting structures in PBEsol, corrected for its size, and set against HSE06's band edges", "program": "VASP 6.6.1, with our DFT code for the band edges and the permittivity, and pydefect 0.10.1 for the correction", "known_error": "This sort of defect wasn't checked systematically, but donors' levels deeper than 0.1 eV were 0.4 eV from measured ones on average, and anion vacancies' 0.6 eV; formation energies were 0.5 eV off for Schottky and Frenkel pairs, nearly all in halides, and a like calculation of neutral oxygen vacancies was 0.8 eV off."}, "notes": ["Charges from +2 to −2 were calculated, in a supercell of 96 atoms whose images lie 10.8 Å apart. There, at one mean-value k-point, away from Γ, VASP relaxed 19 defect structures with PBEsol, and then, with r²SCAN, the best at each charge that the defect held. A relaxation stops, often at its first step in the second functional, once it is predicted to gain under 4 meV more in the first or 8 meV in the second, and that gain is counted. One that runs out of steps may have up to 50 meV left. The size correction (after Kumagai and Oba) uses a static permittivity of 12.4 to 18.3 by axis.", "The remaining notes are on the crystal's structure and ground state.", "The gap in r²SCAN is typically 20 to 30% too narrow, by our tests."], "caution": "Some of these results are doubtful; see the notes after them.", "structure": {"cell": {"a": 5.421, "b": 5.095, "c": 13.672, "beta": 109.52}, "sites": [["La", "4e", 0.1553, 0.1994, 0.1638], ["Sb", "4e", 0.4189, 0.2485, 0.4306], ["O", "4e", 0.0877, 0.1244, 0.333], ["O", "4e", 0.2563, 0.5638, 0.4722], ["O", "4e", 0.3632, 0.0714, 0.5552], ["O", "4e", 0.4948, 0.1045, 0.8136]], "relaxed_in": "r²SCAN", "starting_structure": "a calculated one from the Materials Project"}, "values": {"stable_charges": null, "transition_levels": null, "formation_energy_with_fermi_level_at_valence_band_top_eV": null, "formation_energy_with_fermi_level_in_mid_gap_eV": null}, "ground_state": {"method": "r²SCAN", "program": "our DFT code", "energy_above_hull_meV_per_atom": 0, "magnetic_order": "none"}, "notes_on_the_results": {"notes": ["The band edges are HSE06's, by our DFT code, 5.0 eV apart. Aligned by the mean electrostatic potential, HSE06's valence-band top lies 0.78 eV below r²SCAN's, and its conduction-band bottom 0.34 eV above r²SCAN's, whose gap is 3.84 eV with the supercell's settings. These values leave out spin–orbit coupling, which hardly changes the ground state's gap. Unless it is said below, a deep level stays put while those edges move, so its depth changes by that edge's shift.", "The defect's levels aren't settled, since at a charge of +1 a run didn't finish or didn't settle.", "The study goes on without counting those runs of the defect, so none of the numbers below is settled. As the Fermi level rises through the gap, the defect's charge goes from +2 to 0, then −1, then −2. (+2/0) isn't settled: at a charge of +1, a state that holds its electron may be missing. Whatever that state's energy, the charges +2 and 0 cross 1.20 eV above the valence-band top and 3.76 eV below the conduction-band bottom. The charge of 0 may not be stable at all, since the state at a charge of +1 may lie lower. (0/−1) isn't settled: it comes out 1.22 eV above the valence-band top and 3.74 eV below the conduction-band bottom, but would move towards the trapped hole's level by as much as that one is too deep. The crossing (0/−2) doesn't depend on that, and lies 1.56 eV above the valence-band top. (−1/−2) lies 1.90 eV above the valence-band top and 3.06 eV below the conduction-band bottom: its hole traps itself on a single O (one with 3 La neighbours). That comes from the closed shell's own orbital, counted from the band edge, which avoids the self-interaction that spreads such a carrier. This level moves with that edge, so HSE06's shift is no part of its depth.", "At a charge of −2, it has 6 O at 2.27 to 2.47 Å, where Sb had 6 O at 1.93 to 2.05 Å. At a charge of 0, it has 6 O at 2.27 to 2.45 Å, where Sb had 6 O at 1.93 to 2.05 Å, and lies 0.4 Å off the site, and one O atom has moved 1.3 Å off its site, and two O have formed a bond of 1.50 Å. At a charge of +2, it has 5 O at 2.24 to 2.57 Å, where Sb had 6 O at 1.93 to 2.05 Å (of which 1 O is now 2.84 Å away), and lies 0.3 Å off the site, and one O atom has moved 2.0 Å off its site, and two O have formed a bond of 1.48 Å. At a charge of −1 the defect has the trapped hole. 65% of its orbital is on one O, with 16% on another O and 11% on one La nearby. The first O's 3 bonds to La, of 2.25 to 2.38 Å, lengthen by between 0.05 and 0.20 Å. The O moves 0.21 Å out of the plane of those three.", "Formation energy, not settled: 3.28 eV with the Fermi level in mid-gap (2.72 eV at the valence-band top and −1.68 eV at the conduction-band bottom), under the conditions of growth that favour the defect most, with chemical potentials, counted from the elements at 0 K, of −7.98 eV for La and −3.10 eV for Sb, in equilibrium with O₂ gas at 1000 K and 1 bar and solid La₃SbO₇ from the Materials Project. Under the conditions that favour it least, it costs 1.43 eV more. Where the energy is below zero, the defect would form until it had moved the Fermi level.", "At a charge of −1 the defect can capture an electron from the conduction-band bottom, which frees 3.06 eV. Its luminescence isn't settled, since its levels aren't, so these numbers are only for information. The atoms then move, by 5.2 amu^½ Å in mass-weighted distance, and give 1.30 eV to phonons, so the emission peaks at 1.75 eV. Of that relaxation, 0.32 eV is the correction for the cell's size, mostly for the ions' polarisation beyond it. The motion and its forces are only those within the cell. By the forces that set off that motion, the phonons' mean energy is 46 meV, and so the Huang–Rhys factor is 28. That makes the band 0.58 eV wide at half its height in the cold, and 0.68 eV at 300 K. The two states' parabolas cross 0.59 eV up, which is the classical barrier to capture without light. Any error in HSE06's gap passes into these energies.", "At a charge of +1 at least one starting structure didn't settle, or rearranged the whole cell, and is left out. Where La has a partly filled d or f shell, its levels are less sure, since r²SCAN misplaces such a shell. The spin isn't settled, since with two unpaired electrons the charge of 0 lies only about 0.12 eV higher than with none.", "These further numbers aren't settled. A state at a charge of +1 isn't counted, since this method can't put a further, loosely held hole on the same footing as the trapped first one. If it is counted, then by r²SCAN's own states, at +2, +1, 0, −1 and −2, without the trapped one, (+2/+1) lies 1.17 eV above the valence-band top, and (+1/0) lies 1.22 eV above the valence-band top.", "Each charge's spin was chosen at a k-point that splits degenerate levels, and in PBEsol unless another came close there, so a higher one may be the true one. This La has no valence electron left to give once the defect's charge is −2, so at 0 and +2 the further holes are on the host's atoms. Only the nearest neighbours are listed, so longer bonds may be left out.", "The remaining notes are on the crystal's structure and ground state.", "Only estimates put some other structures of this formula higher, so one may still be lower. They rest partly on a stored DFT result in ABINIT's r²SCAN, shifted by a fit to the scale of our DFT code's r²SCAN, and partly on a structure that a learned potential relaxed, and DFT didn't."]}, "run_times": {"this_property": ["Our DFT code, r²SCAN single point (24 atoms, 32 k-points): 17 s on 4 vCPUs (AMD EPYC).", "Our DFT code, HSE06 single point (24 atoms, 18 k-points): 1.7 min on 16 vCPUs (AMD EPYC).", "Our DFT code, r²SCAN single point with band energies (24 atoms, 60 k-points, bands at 4 k-points): 11 s on 16 vCPUs (AMD EPYC).", "Our DFT code, r²SCAN DFPT Γ-point phonons, permittivity and Born charges with their ground state (24 atoms, 32 k-points, further k-points of its own for the field's response): 80 s on 16 vCPUs (AMD EPYC).", "pydefect, finite-size charge corrections, 25 runs: 2 to 6 s each on 4 vCPUs (AMD EPYC), summing to 72 s.", "Its runs, timed or not, include those on the perfect crystal, and any on an element, but not those behind its hull of competing phases."]}}